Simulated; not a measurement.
{"formula": "CsCdZnCl5", "space_group": "C2/c", "property": "spin–orbit splittings at the band edges", "method": {"name": "r²SCAN with spin–orbit coupling", "program": "dft", "known_error": "In our tests on 11 semiconductors with no atom heavier than tellurium, r²SCAN's split-off energies were typically 5% under the measured ones (in Carrier and Wei, arXiv:cond-mat/0403409), while its gaps are usually too narrow, and its spin splittings have had only one test against measurement (Sakano et al., arXiv:1205.3005)."}, "notes": ["The bands, and so the gap, were made self-consistent with spin–orbit coupling, with no atom moved.", "The crystal has an inversion, which with time reversal keeps every level twofold, so no band's spins are split.", "Coordinates of k are in the reciprocal axes of the conventional cell.", "The remaining notes are on the crystal's structure and ground state.", "The gap of a halide in r²SCAN+rVV10 is typically 25 to 35% too narrow, by our tests."], "values": {"r²SCAN_gap_without_the_coupling_eV": 3.96, "r²SCAN_gap_with_the_coupling_eV": 3.96, "valence_top_at": "near k = (0.5, 0, −0.08)", "conduction_bottom_at": "Γ", "valence_spin_splitting_meV": 0, "valence_spin_splitting_coefficient_α_eV_Å": 0, "conduction_spin_splitting_meV": 0, "conduction_spin_splitting_coefficient_α_eV_Å": 0}, "structure": {"cell": {"a": 8.949, "b": 12.071, "c": 9.259, "beta": 112.49}, "sites": [["Cs", "4e", 0, 0.3539, 0.25], ["Cd", "4a", 0, 0, 0], ["Zn", "4e", 0, 0.6929, 0.25], ["Cl", "4e", 0, 0.0753, 0.25], ["Cl", "8f", 0.1065, 0.2021, 0.6099], ["Cl", "8f", 0.1904, 0.4124, 0.9361]], "relaxed_in": "r²SCAN+rVV10", "starting_structure": "a calculated one from the Alexandria database"}, "ground_state": {"method": "r²SCAN+rVV10", "program": "dft", "energy_above_hull_meV_per_atom": 36, "magnetic_order": "none"}, "notes_on_the_results": {"notes": ["Without the coupling, neither edge is a threefold level that lies clear of the other bands, so no split-off energy is given."]}, "run_times": {"this_property": ["r²SCAN single point (16 atoms, 3×3×3 k-mesh): 16 s on 4 vCPUs (Intel Xeon).", "r²SCAN single point (16 atoms, 84 k-points): 13 s on 16 vCPUs (Intel Xeon).", "r²SCAN single point with band energies, 2 runs (16 atoms, 3×3×3 k-mesh): 7 s (bands at 29 k-points) and 16 s (bands at 56 k-points) on 16 vCPUs (Intel Xeon).", "r²SCAN single point with band energies (16 atoms, 3×3×3 k-mesh, bands at 10 k-points): 20 s on 4 vCPUs (Intel Xeon).", "r²SCAN+SOC single point with band energies (16 atoms, 3×3×3 k-mesh, with a search for the band edges over many further k-points): 30 s on 16 vCPUs (Intel Xeon).", "Together these used 20 vCPU-minutes."]}}